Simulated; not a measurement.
{"formula": "RbK2CdF5", "space_group": "Immm", "property": "orbital make-up of the electronic states", "method": {"name": "r²SCAN, with Löwdin's projections of the states", "program": "our DFT code", "known_error": "In our tests on 61 crystals, our DFT code and VASP agreed within 0.05 eV on a centre and 1 point on a share nine times in ten, but another choice of orbitals often changes a share by 10 to 60% of itself, and typically moves a centre by 0.1 eV, or by 0.3 for an early metal's d and 0.7 for a metal's p."}, "notes": ["Our DFT code projects the states on free atoms' orbitals, made orthogonal by Löwdin's method, and our own script averages over energy, so counts and shares are approximate.", "A shell's centre is the mean energy of the middle 80% of its filled states, over all its element's atoms, and its marks are the means around their 10% and 90% points. Its count includes its share of the bonds, so a formally empty shell has one too.", "What a shell has below the lowest energy that is counted, as in the 2s bands of N, O and F, is left out, so its count can be short.", "In our tests against measurement (in arXiv:1505.05245 and arXiv:2007.11150), r²SCAN put the d states of Zn and Cd 1.6 to 3.2 eV too high.", "The shares of the highest filled and the lowest empty state are means over any states that are degenerate with them. Those within 0.3 eV can differ, since a flatter band nearby can outweigh that state.", "These states are calculated without spin–orbit coupling, which would split Rb 4p.", "The remaining notes are on the crystal's structure and ground state.", "The gap of a halide in r²SCAN is typically 25 to 35% too narrow, by our tests."], "caution": "Some of these results are doubtful; see the notes after them.", "structure": {"cell": {"a": 4.318, "b": 6.257, "c": 12.578}, "sites": [["Rb", "2a", 0, 0, 0], ["K", "4j", 0.5, 0, 0.2882], ["Cd", "2c", 0.5, 0.5, 0], ["F", "2d", 0.5, 0, 0.5], ["F", "8l", 0, 0.2421, 0.3701]], "relaxed_in": "r²SCAN", "starting_structure": "a calculated one from the Alexandria database"}, "values": {"filled_shells": {"Rb 4p": {"electrons_per_atom": 6.0, "centre_eV": -8.39, "lower_mark_eV": -8.4, "upper_mark_eV": -8.3}, "K 3p": {"electrons_per_atom": 6.0, "centre_eV": -10.55, "lower_mark_eV": -10.6, "upper_mark_eV": -10.5}, "Cd 4d": {"electrons_per_atom": 9.9, "centre_eV": -4.97, "lower_mark_eV": -5.6, "upper_mark_eV": -2.3}, "F 2p": {"electrons_per_atom": 5.8, "centre_eV": -1.5, "lower_mark_eV": -3.3, "upper_mark_eV": -0.7}}, "shares_within_0.3_eV_of_the_valence_band_top_percent": {"F 2p": 79, "Cd 4d": 19, "the rest": 2}, "shares_within_0.3_eV_of_the_conduction_band_bottom_percent": {"F 2p": 5, "the rest": 95}, "shares_of_the_highest_filled_state_percent": {"F 2p": 74, "Cd 4d": 25, "the rest": 1}, "shares_of_the_lowest_empty_state_percent": {"F 2p": 3, "the rest": 96}}, "ground_state": {"method": "r²SCAN", "program": "our DFT code", "energy_above_hull_meV_per_atom": 21, "magnetic_order": "none"}, "notes_on_the_results": {"notes": ["Energies are from the valence-band top, and states are counted down to −12 eV, or −17 for Rb 4p, K 3p and Cd 4d. A shell may have gaps between its marks, so its centre is a mean and needn't be a level. Weight in a distant band can pull a mark far out, and the centre too.", "The highest energy at which Rb 4p holds most of the states is −8.20 eV, and the next band begins 1.75 eV above that. The highest energy at which K 3p holds most of the states is −10.40 eV, and the next band begins 1.95 eV above that.", "The rest of the states lies in shells that aren't named, such as most elements' outer s, or in no orbital, as between the atoms. At the conduction-band bottom it is so large that the named shells are a poor description. Most metals' empty p shells aren't projected on, so their neighbours' counts and shares take in part of that weight."]}, "run_times": {"this_property": ["Our DFT code, r²SCAN single point with density of states (9 atoms, 6×6×6 k-mesh, 14×14×14 k-mesh for the density of states): 34 s on 16 vCPUs (Intel Xeon)."]}}